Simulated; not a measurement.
{"what": "One He atom of 15 eV hits bare W(100), along the normal, as an ion from a plasma would", "aimed_at": "point 18 of an evenly scattered sequence", "series": "Other records change one of the energy, the projectile, the angle, the aim and the surface.", "method": "Born–Oppenheimer dynamics on r²SCAN forces from plane-wave PAW DFT in VASP, at a cutoff of 400 eV, with the PAW files W_sv_GW and He_GW, one k-point off Γ, Gaussian smearing of 0.2 eV and no dipole correction. Our script moved the atoms by velocity Verlet, with a varying time step. The slab was relaxed in r²SCAN, to forces of 0.04 eV/Å, and starts at rest, with no thermal or zero-point motion. The He arrives as a neutral atom with 15 eV far from the surface, and stands for an ion that has been neutralised on its way in. The atoms at the slab's back are on weak springs, with friction and a mass of at least 16 daltons, so that they take up the shock as a deep solid would. Atoms over 3.6 Å to the side of the first contact have a weaker friction, which takes up what would have spread sideways, unless the projectile has touched them or they're off their sites. Spin-polarised states are tried as atoms come loose, but only for H and for those with two or more unpaired electrons when free, and not always for fast ones, which can be taken out from 1 Å beyond a bond's length. If a trial's state is lower, and the atom or group that gains the moment is loose, that gets the difference back as motion, having been pulled back by too high a state. Otherwise the difference is lost. Whatever comes clear of the slab is taken out of the cell, and its energy is corrected for the rest of its way by calculating it and the slab apart. The run ends 60 fs after the last atom had 1 eV or was on its way out, or at a limit of time or steps. It goes on for up to 510 fs after the hardest collision while a halogen, or a projectile heavier than He, is driven in and most of the energy is potential, since it may then rebound. If a bond has changed, an atom other than H is over 2 Å from its place, or the slab has gained or lost an atom, it's then relaxed with its back held, which is a sudden quench.", "surface": "The slab was cut from the bulk crystal, with 7 atomic layers. The lowest 2 are held at the bulk's places. The cell is narrower than the usual one, in which the electrons converged too slowly. That should matter little, since He of this energy hardly moves W. For this impact it was thickened by 1.6 Å of its crystal. The cell is W₆₄, over 80 Å², and 11.1 Å thick. Here only 8 atoms count as its back, and the rest are free. In r²SCAN its top layer relaxed into the c(2×2) zigzag, with its atoms 0.28 Å to either side of their ideal places.", "known_errors": "This is one trajectory, and no yield or mean. The first collision changes smoothly with the aim and the energy, but what leaves and what damage stays can change wholly with a shift of a few tenths of an Å, as a real surface's vibrations would bring. The surface is undamaged, where one under a plasma is soon disordered. The electrons stay in their ground state, so an ion's neutralisation energy and any heating of the electrons are left out. Along the part of its path that lies no more than 1 Å outside the slab, Lindhard and Scharff's formula puts the projectile's loss to them at 1.2 eV (8% of its energy), which is only a rough guide for so slow an atom. The usual cells' sizes and frictions were tested with the learned potential NEP89 and a ZBL repulsion, on 780 impacts of Ar at 25 to 75 eV on 13 surfaces, against cells of about 800 to 1,500 atoms, which for the amorphous ones were wider but no deeper. The projectile's fate was the same in 97%, and the energy that it kept differed by a mean 0.4% of the impact's. Where either cell lost an atom off its top, both lost as many in about 70%. The counts of broken bonds differed by 28% of their mean. In r²SCAN this method passed our check against measured scattering and trapping of noble gases on Pt and W, which doesn't test damage or sputtering. For Xe of 4 to 14 eV on Pt(111), the 89 of 96 trajectories that left at the measured angles lost a mean 47% of their energy, against 53% measured at 800 K (Rettner, Barker and Bethune, Phys. Rev. Lett. 67, 2183 (1991), read off a later replot). Their mean error was 11% of the loss, and 34% of its larger changes, of which 94% had the right sign. That met the mark that we had set beforehand. Of He atoms of 8, 15 and 25 eV on W(100), in a narrower cell of 64 atoms with the c(2×2) reconstruction, 0 of 32, 4 of 32, 9 of 32 weren't reflected, which a thin slab and a short run overstate, against 1%, 6%, 20% measured (van Gorkum and Kornelsen, Radiat. Eff. 52, 25 (1980)). That met the mark that we had set beforehand.", "depths": "Depths count down from the host's top, which is the highest atom of its own elements in the slab at rest, outside any loose molecule, and are negative above that. Bonds are judged by distance.", "first_atoms_near_the_line_of_flight_in_r²SCAN": [{"atom": "W", "depth_Å": 0.0, "off_the_line_by_Å": 1.36, "bonded_to": "9 W", "its_shortest_bond_Å": 2.49, "Bader_charge_e": -0.11}, {"atom": "W", "depth_Å": 1.5, "off_the_line_by_Å": 1.23, "bonded_to": "13 W", "its_shortest_bond_Å": 2.49, "Bader_charge_e": 0.07}, {"atom": "W", "depth_Å": 3.1, "off_the_line_by_Å": 1.11, "bonded_to": "14 W", "its_shortest_bond_Å": 2.72, "Bader_charge_e": 0.02}, {"atom": "W", "depth_Å": 4.66, "off_the_line_by_Å": 1.26, "bonded_to": "14 W", "its_shortest_bond_Å": 2.72, "Bader_charge_e": 0.03}], "outcome_in_r²SCAN": "The He is reflected, and keeps 13.46 eV (89.7% of its energy). Nothing else leaves within 114 fs. No bond is left broken or new.", "the_trajectory_in_r²SCAN": {"fs": 114, "steps": 105, "the_projectile's_greatest_depth_Å": 0.84, "its_closest_approaches_Å": {"W": 1.22}, "what_came_clear": [{"what": "He", "through": "the top", "clear_after_fs": 51, "kinetic_energy_far_away_eV": 13.46, "degrees_from_the_normal": 35, "turned_by_degrees": 145, "cost_of_the_rest_of_its_way_when_taken_out_eV": -0.01}], "greatest_kinetic_energy_of_one_of_the_slab's_atoms_eV": {"W": {"in_the_trajectory": 0.64, "from_a_head-on_collision_of_two_free_atoms": 1.25}}, "where_the_energy_is_at_the_end_eV": {"the_motion_of_all_that_left": 13.46, "the_motion_of_all_that_stayed": 0.8, "potential_energy": 0.67, "taken_up_by_friction": 0.07, "lost_by_the_total's_error": -0.01}, "some_steps": {"columns": ["fs", "the projectile's depth, Å", "its kinetic energy, eV", "its nearest atom, Å", "the slab's kinetic energy, eV", "the potential energy, eV"], "rows": [[0.5, -3.22, 14.97, "W 3.50", 0.0, 0.03], [2.9, -2.57, 14.87, "W 2.91", 0.0, 0.13], [5.3, -1.92, 14.62, "W 2.35", 0.0, 0.37], [7.8, -1.27, 13.9, "W 1.86", 0.0, 1.1], [10.4, -0.63, 11.53, "W 1.51", 0.01, 3.48], [13.3, 0.0, 10.19, "W 1.53", 0.05, 4.77], [16.3, 0.57, 6.44, "W 1.32", 0.12, 8.44], [17.7, 0.75, 3.45, "W 1.22", 0.25, 11.42], [27.6, 0.53, 6.62, "W 1.42", 1.11, 7.3], [36.8, -0.95, 12.14, "W 1.83", 1.24, 1.66], [42.1, -2.01, 13.21, "W 2.23", 1.07, 0.76], [49.8, -3.61, 13.45, "W 3.73", 0.78, 0.79], [90.0, null, null, null, 0.37, 1.14]]}}, "the_hardest_collision": {"about": "The step with the greatest force on the projectile, before anything had left. Its potential energy counts from the slab at rest and the projectile far away, and is a single point in each method on r²SCAN's structures. ", "fs": 17.7, "depth_Å": 0.75, "nearest_atom": "W", "distance_Å": 1.22, "r²SCAN_force_eV_per_Å": 34.1, "the_projectile's_kinetic_energy_eV": 3.45, "potential_energy_eV": {"r²SCAN": 11.41, "r²SCAN+rVV10": 11.36, "PBEsol": 10.92, "RPBE": 11.85}, "the_methods'_spread": "0.93 eV, which is 6% of the impact's energy"}, "starting_structure": {"about": "36 atoms at and beneath the first contact, relaxed in r²SCAN. All places are in Cartesian Å, with x and y from the aim, and z from the host's top. The line of flight crosses x = y = 0 at z = 2.00.", "cell": [[0.0, 8.942, 0.0], [-8.942, -4.471, 0.0], [0.0, 0.0, 25.1]], "atoms": ["W 0.37 1.30 0.00", "W -1.84 -1.49 0.00", "W 2.63 -1.49 0.00", "W 0.37 -3.17 0.00", "W -1.84 2.98 0.00", "W 2.63 2.98 0.00", "W -4.10 1.31 0.00", "W 4.84 1.31 0.00", "W 0.38 -1.17 -1.50", "W -1.85 0.99 -1.50", "W 2.62 0.99 -1.50", "W 0.38 3.30 -1.50", "W -1.85 -3.48 -1.50", "W -4.09 -1.17 -1.50", "W 2.62 -3.48 -1.50", "W 4.85 -1.17 -1.50", "W 0.38 1.04 -3.10", "W -1.85 -1.22 -3.10", "W 2.62 -1.22 -3.10", "W 0.38 -3.43 -3.10", "W -1.85 3.25 -3.10", "W 2.62 3.25 -3.10", "W -4.09 1.04 -3.10", "W 4.85 1.04 -3.10", "W 0.39 -1.20 -4.66", "W -1.85 1.03 -4.66", "W 2.63 1.03 -4.66", "W 0.39 3.27 -4.66", "W -1.85 -3.44 -4.66", "W -4.08 -1.20 -4.66", "W 2.63 -3.44 -4.66", "W 4.86 -1.20 -4.66", "W 0.39 1.03 -6.27", "W -1.84 -1.20 -6.27", "W 2.63 -1.20 -6.27", "W 0.39 -3.44 -6.27"]}, "run_times": ["r²SCAN relaxation in VASP, 3 runs (64 atoms): 2,251 to 3,655 s each on 32 vCPUs (AMD EPYC).", "single points of a free atom or molecule in VASP, in several spin states (r²SCAN) (1 atoms): 33 s on 16 vCPUs (AMD EPYC).", "a leg of a r²SCAN trajectory in VASP (65 atoms): 5,470 s on 32 vCPUs (AMD EPYC).", "single points in VASP (r²SCAN, r²SCAN+rVV10, PBEsol, RPBE), 2 runs (64 to 65 atoms): 1,026 to 1,292 s each on 32 vCPUs (AMD EPYC, Intel Xeon).", "single points of a free atom or molecule in VASP, in several spin states (r²SCAN, r²SCAN+rVV10, PBEsol, RPBE) (1 atoms): 79 s on 16 vCPUs (AMD EPYC).", "r²SCAN single point in VASP, with Bader's charges by critic2 (64 atoms): 726 s on 32 vCPUs (Intel Xeon)."]}